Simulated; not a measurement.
{"formula": "YFeAl2", "space_group": "Cmcm", "property": "relaxed structure and formation energy", "method": {"name": "r²SCAN", "program": "dft", "known_error": "On magnetic metals in our tests, it missed measured formation enthalpies by 0.08 eV per atom and volumes by 2% on average. Its competing phases and elements may have used any of our builds. Put on one zero, their energies agreed within 0.13 meV per atom in nine of ten, but about one magnetic run in fifty ended in another state."}, "notes": ["A learned potential took the relaxation's first steps, and DFT finished it. No distortion of lower symmetry was looked for, except any that an order of spins or orbitals brings, so the crystal may be unstable against one.", "The hull is built from a list of measured and predicted phases of these elements, in the same method. Most of those were relaxed by a learned potential and then loosely by DFT, which in a few left the potential's cell as it was.", "In our tests the cohesive energies of 22 transition metals missed by 0.4 eV per atom on average, and a compound carries its elements' errors in proportion.", "The states at the Fermi level are averaged over about 0.1 eV.", "The formation energy is relative to hcp Y (ferromagnetic in r²SCAN, unlike the real metal; the moments lower that metal by about 40 meV per Y atom), ferromagnetic bcc Fe and fcc Al.", "Our list of phases has no other structure of this formula, so none was compared.", "r²SCAN puts the magnetic metals Cr, Fe and Co too low in energy beside many of their compounds, so one that has been made can seem unstable, most of all where that element is among its competing phases. In our tests, the formation energies of CoSb, Co₂P, Zr₂Co, HfCo₂, FeGe, FeSi and Cr₃Si lay about 0.1 to 0.2 eV per atom above measured ones, but those of Pt's alloys with Cr or Fe (CrPt₃, FePt, FePt₃ and Fe₃Pt) lay about as far below.", "r²SCAN can give a metal moments that are too large, or that the real one lacks, and can choose the wrong order."], "structure": {"cell": {"a": 4.086, "b": 10.35, "c": 6.977}, "sites": [["Y", "4c", 0, 0.0673, 0.25], ["Fe", "4c", 0, 0.7885, 0.25], ["Al", "8f", 0, 0.3498, 0.0559]], "relaxed_in": "r²SCAN", "before_relaxation": {"source": "a calculated one from the Alexandria database", "space_group": "Cmcm", "cell": {"a": 4.035, "b": 10.246, "c": 7.024}, "sites": [["Y", "4c", 0, 0.0624, 0.25], ["Fe", "4c", 0, 0.7857, 0.25], ["Al", "8f", 0, 0.3435, 0.0567]]}}, "values": {"formation_energy_eV_per_atom": -0.332, "energy_above_hull_meV_per_atom": 105, "cohesive_energy_eV_per_atom": 4.32, "band_gap_eV": 0.0, "states_at_fermi_level_per_eV_per_atom": 0.55, "unenhanced_sommerfeld_coefficient_mJ_per_K2_per_mol_of_atoms": 1.3, "density_g_per_cm3": 4.47, "volume_Å3_per_atom": 18.44, "magnetic_order": "ferromagnetic", "kind_of_order_is_decided_in_this_method": true, "net_moment_μB_per_formula_unit": 2.1, "dimensions_of_bonding": 3, "is_polar": false, "nearest_neighbours_Å": {"Fe–Al": 2.53, "Y–Fe": 2.89}, "neighbours": {"Y": "3 Fe (1 at 2.89 and 2 at 3.07 Å) and 10 Al (4 at 3.08, 2 at 3.22 and 4 at 3.33 Å)", "Fe": "6 Al (4 at 2.53 and 2 at 2.57 Å) and 3 Y (1 at 2.89 and 2 at 3.07 Å)", "Al": "3 Fe (2 at 2.53 and 1 at 2.57 Å), 4 Al (1 at 2.71, 2 at 3.01 and 1 at 3.21 Å) and 5 Y (2 at 3.08, 1 at 3.22 and 2 at 3.33 Å)"}, "shortest_distances_of_other_pairs_Å": {"Y–Y": 3.76}, "lowest_mixture_of_other_formulas": [{"formula": "YAl2", "space_group": "Fd-3m", "share_of_atoms": 0.6, "formation_energy_eV_per_atom": -0.581, "structure_is_from": "the Materials Project"}, {"formula": "Fe5Al", "space_group": "C2/m", "share_of_atoms": 0.3, "formation_energy_eV_per_atom": -0.138, "structure_is_by_analogy": true}, {"formula": "YAl", "space_group": "Pbcm", "share_of_atoms": 0.1, "formation_energy_eV_per_atom": -0.479, "structure_is_by_analogy": true}], "energy_above_that_mixture_meV_per_atom": 105}, "notes_on_the_results": {"notes": ["The relaxed crystal is itself among the listed phases, one built by analogy with a form of YNiAl₂."]}, "run_times": {"relaxation_and_ground_state": ["The learned potential PET-OMat, first guess at the structure, which DFT may not use (8 atoms): 8 s on 4 vCPUs (Intel Xeon).", "r²SCAN single point, 12 runs (8 atoms): from 7 s (240 k-points, light settings) to 24 s (240 k-points, spin-polarised, light settings) on 4 vCPUs (AMD EPYC), summing to 3.0 min.", "r²SCAN single point, 16 runs (spin-polarised): from 9 s (16 atoms, 120 k-points, light settings) to 84 s (32 atoms, 192 k-points) on 16 vCPUs (AMD EPYC), summing to 5.5 min.", "r²SCAN relaxation, 4 runs (spin-polarised): from 10 s (8 atoms, 768 k-points, 3 steps) to 1.7 min (32 atoms, 72 k-points, 7 steps) on 16 vCPUs (AMD EPYC), summing to 2.8 min.", "r²SCAN single point with band energies (8 atoms, 768 k-points, bands at 244 k-points, spin-polarised): 17 s on 16 vCPUs (AMD EPYC).", "Together these used 2.5 vCPU-hours."]}}